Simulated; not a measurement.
{"formula": "Dy2CoGa8", "space_group": "P4/mmm", "property": "surface energy and work function", "of": {"face": "(0 0 1)", "terminations": ["2 Ga, with DyGa at 2.15 Å beneath it as cut", "DyGa, with 2 Ga at 2.07 Å beneath it as cut"]}, "method": {"name": "r²SCAN on a slab", "program": "our DFT code", "known_error": "In our r²SCAN tests, work functions were 0.2 eV too low on average and up to 0.7 (37 faces of 16 crystals), and five elements' mean surface energies within 21% of measurement; compounds' are untested."}, "notes": ["The surface stress is rough: in our test on one face of a metal, it went from 0.8 to 1.9 N/m with the mesh and the thickness.", "The cut breaks 22.7 Dy–Ga (2.99 Å) and 22.7 Ga–Ga (3.02 Å) bonds per nm², for the two new faces together.", "The slab's two sides differ, so its energy and stress are their means, and any pair of numbers is in the order of the terminations.", "The slab is bare and stoichiometric. A learned potential (PET-OMat) chose its cut and starting positions, from which r²SCAN relaxed it, with its middle held. A reconstruction may have been missed, and no other thickness was tried.", "The remaining notes are on the crystal's structure and ground state.", "Dy is calculated as trivalent, with its 4f electrons held in the core, so their moment and levels are left out. Its PAW file is pslibrary's, regenerated with an added f projector that was set by agreement with VASP.", "r²SCAN puts the magnetic metals Cr, Fe and Co too low in energy beside many of their compounds, so one that has been made can seem unstable, most of all where that element is among its competing phases."], "caution": "Some of these results are doubtful; see the notes after them.", "values": {"mean_surface_energy_J_per_m2": 0.86, "work_function_eV": [4.34, 3.48], "mean_tensile_surface_stress_averaged_over_directions_N_per_m": 1.7, "outer_atoms_move_out_from_slab_middle_A": [{"Ga": {"least": -0.04, "greatest": 0.22}}, {"Dy": -0.04, "Ga": -0.16}]}, "structure": {"cell": {"a": 4.195, "c": 10.99}, "sites": [["Dy", "2g", 0, 0, 0.3057], ["Co", "1a", 0, 0, 0], ["Ga", "2e", 0, 0.5, 0.5], ["Ga", "2h", 0.5, 0.5, 0.3025], ["Ga", "4i", 0, 0.5, 0.1156]], "relaxed_in": "r²SCAN", "starting_structure": "a calculated one from the Materials Project", "slab": {"atoms": 22, "thickness_A": 11.0, "surface_cell": {"a": 4.19, "b": 8.39, "gamma": 90.0}}}, "ground_state": {"method": "r²SCAN", "program": "our DFT code", "energy_above_hull_meV_per_atom": 14, "magnetic_order_without_4f_moments": "none"}, "notes_on_the_results": {"notes": ["Relaxing forms new Ga–Ga bonds of 3.18 Å in place of severed ones, and doubles the face's cell.", "It moves Ga atoms by up to 2.1 Å, so the values are of a face that has rearranged, and may no longer end as it was cut."]}, "run_times": {"this_property": ["The learned potential PET-OMat, first guess at the structure, which DFT may not use (11 atoms): 7 s on 4 vCPUs (Intel Xeon).", "The learned potential PET-OMat, screening and relaxations of candidate slabs, 3 runs (at most 112 atoms): from 73 s (1 face) to 5.3 min (12 faces) on 16 vCPUs (AMD EPYC), summing to 8.4 min.", "Our DFT code, r²SCAN relaxation in a fixed cell, 4 runs (cell with vacuum): from 46 s (22 atoms, 45 k-points, 6 steps) to 5.2 min (66 atoms, 20 k-points, 13 steps) on 16 vCPUs (AMD EPYC), summing to 8.7 min.", "Our DFT code, r²SCAN single point, 8 runs: from 16 s (11 atoms, 1,105 k-points) to 1.7 min (66 atoms, 35 k-points, cell with vacuum) on 16 vCPUs (AMD EPYC), summing to 6.2 min.", "Together these used 6.2 vCPU-hours.", "These runs were for 4 cuts of its faces together."]}}